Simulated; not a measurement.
{"formula": "PrAuSb2", "space_group": "P4/nmm", "property": "plasma frequency and Fermi velocity", "method": {"name": "r²SCAN+rVV10", "program": "Our DFT code and BoltzTraP2 26.3.1", "known_error": "In our tests on 28 metals, its plasma frequencies missed the measured ones by 13% in the median and were mostly too high, most of all in the magnets Fe and FeSn, at 1.7 and 2.6 times the measured."}, "notes": ["BoltzTraP2 interpolated the bands from 654 irreducible k-points. The sums over the Fermi surface are at 300 K, without spin–orbit coupling. The plasma frequency is Drude's, unscreened. All electrons are taken to have one mean free path λ, which isn't calculated. Correlations that make electrons heavier are left out.", "The remaining notes are on the crystal's structure and ground state.", "Pr is calculated as trivalent, with its 4f electrons held in the core, so their moment and levels are left out. Its PAW file is pslibrary's, regenerated with an added f projector that was set by agreement with VASP.", "The ground state's values with spin–orbit coupling are our DFT code's without it, plus the changes that VASP finds in r²SCAN, since our DFT code can't add it with our PAW files that hold 4f electrons in the core."], "values": {"plasma_frequency_eV": 4.74, "rms_fermi_velocity_1e5_m_per_s": 8.75, "resistivity_times_mean_free_path_1e-16_ohm_m2": 22.1, "lowest_plasma_frequency_eV": 2.11, "highest_plasma_frequency_eV": 5.61, "resistivity_times_mean_free_path_along_best_axis_1e-16_ohm_m2": 16.5, "resistivity_times_mean_free_path_along_worst_axis_1e-16_ohm_m2": 68.4}, "structure": {"origin_choice": 2, "cell": {"a": 4.403, "c": 10.494}, "sites": [["Pr", "2c", 0.25, 0.25, 0.2564], ["Au", "2a", 0.75, 0.25, 0], ["Sb", "2b", 0.75, 0.25, 0.5], ["Sb", "2c", 0.25, 0.25, 0.8286]], "relaxed_in": "r²SCAN+rVV10", "starting_structure": "a calculated one from the Materials Project"}, "ground_state": {"method": "r²SCAN+rVV10", "program": "our DFT code", "energy_above_hull_meV_per_atom": 31, "magnetic_order_without_4f_moments": "none"}, "notes_on_the_results": {"notes": ["The plasma frequency is 5.61 eV in the ab plane and 2.11 along c, with a root mean square of 4.74. On their own k-mesh, these sums have 0.29 states per eV and atom at the Fermi level.", "The resistivity times λ is 16.5 × 10⁻¹⁶ Ω m² in the ab plane and 68.4 along c, with a harmonic mean of 22.1."]}, "run_times": {"this_property": ["Our DFT code, r²SCAN+rVV10 single point with band energies (8 atoms, 256 k-points, bands at 50 k-points): 19 s on 4 vCPUs (AMD EPYC).", "Our DFT code, r²SCAN+rVV10 single point with band energies, 6 runs (8 atoms, 256 k-points): from 9 s (bands at 105 k-points) to 25 s (bands at 654 k-points) on 16 vCPUs (AMD EPYC), summing to 1.8 min.", "BoltzTraP2, band interpolation and Boltzmann transport, 4 runs (8 atoms): from 7 s (4 bands, 50 irreducible k-points) to 10 s (5 bands, 105 irreducible k-points) on 4 vCPUs (AMD EPYC), summing to 34 s.", "Together these used 32 vCPU-minutes."]}}